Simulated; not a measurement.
{"formula": "Sn6TaOF15", "space_group": "Cc", "property": "refractive index and optical absorption", "method": {"name": "r²SCAN by independent particles, moved to HSE06's gap, without excitons, local fields, phonons or spin–orbit coupling", "program": "dft", "known_error": "In our tests on 54 crystals with direct gaps over 1.2 eV, it missed the refractive index measured below the gap by 3% on average, while Abbe numbers were about a quarter too high, and absorption near the edge was often only half the measured."}, "notes": ["The onsets share the error of HSE06's gap. In our tests on 35 oxides of early transition metals to which it gave over 4 eV, HSE06's gap was always wider than the measured one, mostly an edge of absorption, by 1.0 eV on average.", "Coordinates of k are in the reciprocal axes of the conventional cell.", "The remaining notes are on the crystal's structure and ground state.", "In a wide-gap oxide of Ti, V, Nb, Ta, Mo or W, the gap in r²SCAN is typically 0 to 15% below the measured edge of absorption, by our tests."], "caution": "Some of these results are doubtful; see the notes after them.", "structure": {"cell": {"a": 18.861, "b": 8.009, "c": 10.88, "beta": 91.55}, "sites": [["Sn", "4a", 0, 0.0783, 0], ["Sn", "4a", 0.0602, 0.4172, 0.3469], ["Sn", "4a", 0.1297, 0.1861, 0.7277], ["Sn", "4a", 0.2817, 0.1798, 0.3982], ["Sn", "4a", 0.3563, 0.4077, 0.7776], ["Sn", "4a", 0.4143, 0.0757, 0.1255], ["Ta", "4a", 0.1992, 0.33, 0.0463], ["O", "4a", 0.1434, 0.3506, 0.9086], ["F", "4a", 0.0393, 0.3512, 0.7493], ["F", "4a", 0.0556, 0.1295, 0.5712], ["F", "4a", 0.0709, 0.0278, 0.8365], ["F", "4a", 0.149, 0.4971, 0.6338], ["F", "4a", 0.1433, 0.1655, 0.1283], ["F", "4a", 0.2629, 0.3235, 0.2031], ["F", "4a", 0.2591, 0.1565, -0.0154], ["F", "4a", 0.2689, 0.5054, 0.4999], ["F", "4a", 0.3402, 0.0226, 0.2904], ["F", "4a", 0.3567, 0.1315, 0.5491], ["F", "4a", 0.3672, 0.3497, 0.3619], ["F", "4a", 0.4248, 0.4954, 0.1531], ["F", "4a", 0.444, 0.3808, 0.9035], ["F", "4a", 0.4649, 0.1217, 0.7244], ["F", "4a", 0.4924, 0.0078, 0.4772]], "relaxed_in": "r²SCAN", "starting_structure": "a guess, made by putting other elements into another crystal's structure, and relaxing or resizing it with learned potentials"}, "values": {"refractive_index_at_long_wavelengths": 1.74, "electronic_permittivity": 3.03, "refractive_index_at_589_nm": 1.78, "refractive_index_at_589_nm_by_polarisation": {"along b": 1.74, "at 25° from a": 1.77, "at 26° from c": 1.83}, "birefringence_at_long_wavelengths": 0.076, "birefringence_at_589_nm": 0.088, "abbe_number": 26, "onset_of_direct_absorption_at_1_per_μm_eV": 4.81, "onset_above_band_gap_eV": 0.03, "onset_of_direct_absorption_at_10_per_μm_eV": 5.19, "direct_absorption_at_589_nm_per_μm": 0, "efficiency_of_an_ideal_solar_cell_0.5_μm_thick_by_direct_absorption_percent": 0.0}, "ground_state": {"method": "r²SCAN", "program": "dft", "energy_above_hull_meV_per_atom": 0, "magnetic_order": "none"}, "notes_on_the_results": {"notes": ["Every transition is moved up by 0.84 eV, which makes the least direct gap 4.79 eV, as in HSE06. That is also its band gap, to within 0.02 eV.", "The transition across r²SCAN's least direct gap, at a point near k = (0, 0.55, 0), is weak: its Kane energy 2|p|²/m is 0.02 eV, as a mean over polarisations. That is summed over the 2 transitions within about 0.03 eV of the lowest. The first transition at that point whose mean Kane energy is 1 eV or more lies 0.71 eV higher.", "Some polarisation reaches 1 per μm at 4.79 eV, and at 5.01 eV all of them do, a spread of 0.23 eV. The first polarisation lies at 11° from c and the last at 22° from a, 80° apart.", "Up to 12 eV, the mean ε₂, smoothed by 0.1 eV, has peaks of 4.9 at 6.4 eV and 3.3 at 9.1 eV.", "Spin–orbit coupling, which is left out, narrows the least direct gap by 0.08 eV, and may move the onsets by as much."]}, "run_times": {"this_property": ["HSE06 single point with band energies (46 atoms, 9 k-points, bands at 7 k-points): 60 s on 32 vCPUs (AMD EPYC).", "r²SCAN single point with independent-particle optics (46 atoms, 24 k-points, 12-point k-mesh for the optics, 380 bands, k·p interpolation between the k-points): 82 s on 16 vCPUs (AMD EPYC).", "r²SCAN single point with independent-particle optics (46 atoms, 24 k-points, 1 k-point for the optics, 98 empty bands): 40 s on 16 vCPUs (AMD EPYC).", "Together these used 65 vCPU-minutes."]}}